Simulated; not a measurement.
{"formula": "C16H13BrO2", "space_group": "P2_1", "property": "spin–orbit splittings at the band edges", "method": {"name": "r²SCAN with spin–orbit coupling", "program": "dft", "known_error": "In our tests on 11 semiconductors with no atom heavier than tellurium, r²SCAN's split-off energies were typically 5% under the measured ones (in Carrier and Wei, arXiv:cond-mat/0403409), while its gaps are usually too narrow, and its spin splittings have had only one test against measurement (Sakano et al., arXiv:1205.3005)."}, "notes": ["The bands, and so the gap, were made self-consistent with spin–orbit coupling, with no atom moved.", "Coordinates of k are in the reciprocal axes of the conventional cell.", "The remaining notes are on the crystal's structure and ground state.", "In a crystal of molecules, the gap in r²SCAN+rVV10 was typically 35 to 45% narrower than by G₀W₀ in our tests."], "structure": {"cell": {"a": 9.611, "b": 5.378, "c": 12.982, "beta": 109}, "sites": [["C", "2a", 0.0235, 0.0201, 0.2589], ["C", "2a", 0.1042, 0.8403, 0.2349], ["C", "2a", 0.1246, 0.0264, 0.0638], ["C", "2a", 0.1567, 0.8356, 0.1413], ["C", "2a", 0.1778, 0.0195, 0.977], ["C", "2a", 0.2434, 0.6378, 0.1272], ["C", "2a", 0.2656, 0.8226, 0.9622], ["C", "2a", 0.2734, 0.6397, 0.3833], ["C", "2a", 0.2862, 1.0054, 0.7896], ["C", "2a", 0.2965, 0.6322, 0.0401], ["C", "2a", 0.2976, 0.4087, 0.4494], ["C", "2a", 0.3221, 0.8175, 0.8689], ["C", "2a", 0.3383, 0, 0.7018], ["C", "2a", 0.4129, 0.6239, 0.8557], ["C", "2a", 0.4277, 0.8065, 0.69], ["C", "2a", 0.465, 0.6183, 0.7678], ["H", "2a", 0.0137, 0.684, 0.7902], ["H", "2a", 0.0573, 0.1832, 0.0705], ["H", "2a", 0.1504, 0.1733, 0.9202], ["H", "2a", 0.216, 0.1589, 0.7949], ["H", "2a", 0.2117, 0.3937, 0.4871], ["H", "2a", 0.2706, 0.4852, 0.1847], ["H", "2a", 0.2864, 0.2456, 0.3972], ["H", "2a", 0.308, 0.1482, 0.6421], ["H", "2a", 0.364, 0.4748, 0.0345], ["H", "2a", 0.4057, 0.4109, 0.511], ["H", "2a", 0.444, 0.4736, 0.9143], ["H", "2a", 0.4665, 0.8014, 0.6205], ["H", "2a", 0.4659, -0.0344, 0.2405], ["O", "2a", 0.1398, 0.6323, 0.3019], ["O", "2a", 0.3549, 0.8154, 0.3951], ["Br", "2a", 0.0299, 0.5115, 0.6147]], "relaxed_in": "r²SCAN+rVV10", "starting_structure": "a measured one from the Crystallography Open Database"}, "values": {"r²SCAN_gap_without_the_coupling_eV": 2.74, "r²SCAN_gap_with_the_coupling_eV": 2.74, "valence_top_at": "near k = (0, 0, 0.08)", "conduction_bottom_at": "near k = (0.02, 0.44, −0.5)", "valence_spin_splitting_meV": 3, "valence_spin_splitting_coefficient_α_eV_Å": 0.06, "conduction_spin_splitting_meV": 0}, "ground_state": {"method": "r²SCAN+rVV10", "program": "dft", "energy_above_hull_meV_per_atom": 206, "magnetic_order": "none"}, "notes_on_the_results": {"notes": ["Without the coupling, neither edge is a threefold level that lies clear of the other bands, so no split-off energy is given.", "Spins at the valence edge: the band's two branches lie 3.0 meV apart. The edge lies 0.043 Å⁻¹ from Γ, where time reversal makes them meet, and under 1 meV higher than the band there. Near Γ they part by 2αk, with a linear coefficient α of 0.06 eV Å along [3 0 −2] and next to nothing across it. The spins keep mostly to one axis, along [2 0 −3]. Their component along it makes up 99% of their squared length, with each direction of k weighted by its splitting squared. Rashba's pattern makes up 4% of the spins' squared length, with the same weights.", "Spins at the conduction edge: the band's two branches lie within 1 meV of each other. The edge lies 0.074 Å⁻¹ from the zone-boundary point k = (0, 0.5, 0.5), where time reversal makes them meet, and 14 meV lower than the band there. That is more than the splitting, so the edge has been moved by something else, and no linear coefficient describes it.", "The remaining notes are on the crystal's structure and ground state.", "Its volume ends 8% smaller than in the measured structure from which it began. The calculation leaves out thermal and zero-point expansion."]}, "run_times": {"this_property": ["r²SCAN single point, 2 runs (64 atoms): 10 s (18 k-points) and 44 s (60 k-points) on 16 vCPUs.", "r²SCAN single point with band energies, 3 runs (64 atoms, 18 k-points): from 20 s (bands at 38 k-points) to 27 s (bands at 56 k-points) on 16 vCPUs (AMD EPYC), summing to 72 s.", "r²SCAN+SOC single point with band energies (64 atoms, 18 k-points, with a search for the band edges over many further k-points): 3.5 min on 16 vCPUs (AMD EPYC).", "Together these used 89 vCPU-minutes."]}}